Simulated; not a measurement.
{"formula": "Ti2NiPdCu2In2", "space_group": "P-4m2", "property": "plasma frequency and Fermi velocity", "method": {"name": "r²SCAN", "program": "The DFT code and BoltzTraP2 26.3.1", "known_error": "In our tests on 28 metals, its plasma frequencies missed the measured ones by 13% in the median and were mostly too high, most of all in the magnets Fe and FeSn, at 1.7 and 2.6 times the measured."}, "notes": ["BoltzTraP2 interpolated the bands from 168 irreducible k-points. The sums over the Fermi surface are at 300 K, without spin–orbit coupling. The plasma frequency is Drude's, unscreened. All electrons are taken to have one mean free path λ, which isn't calculated. Correlations that make electrons heavier are left out."], "structure": {"cell": {"a": 4.368, "c": 6.306}, "sites": [["Ti", "2g", 0, 0.5, 0.2386], ["Ni", "1a", 0, 0, 0], ["Pd", "1c", 0.5, 0.5, 0.5], ["Cu", "1b", 0.5, 0.5, 0], ["Cu", "1d", 0, 0, 0.5], ["In", "2g", 0, 0.5, 0.758]], "relaxed_in": "r²SCAN", "starting_structure": "a calculated one from the Open Quantum Materials Database"}, "values": {"plasma_frequency_eV": 3.11, "rms_fermi_velocity_1e5_m_per_s": 3.5, "resistivity_times_mean_free_path_1e-16_ohm_m2": 18.6, "lowest_plasma_frequency_eV": 3.03, "highest_plasma_frequency_eV": 3.14, "resistivity_times_mean_free_path_along_best_axis_1e-16_ohm_m2": 18.1, "resistivity_times_mean_free_path_along_worst_axis_1e-16_ohm_m2": 19.6}, "ground_state": {"method": "r²SCAN", "program": "dft", "energy_above_hull_meV_per_atom": 26, "magnetic_order": "none"}, "notes_on_the_results": {"notes": ["The plasma frequency is 3.14 eV in the ab plane and 3.03 along c, with a root mean square of 3.11. On their own k-mesh, these sums have 0.45 states per eV and atom at the Fermi level.", "The resistivity times λ is 18.1 × 10⁻¹⁶ Ω m² in the ab plane and 19.6 along c, with a harmonic mean of 18.6."]}, "run_times": {"this_property": ["r²SCAN single point with band energies, 2 runs (8 atoms, 392 k-points): 23 s (bands at 75 k-points) and 32 s (bands at 168 k-points) on 4 vCPUs (AMD EPYC).", "r²SCAN single point with band energies (8 atoms, 392 k-points, bands at 320 k-points): 17 s on 16 vCPUs (AMD EPYC).", "BoltzTraP2, band interpolation and Boltzmann transport, 2 runs (8 atoms, 6 bands): 4 s (75 irreducible k-points) and 4 s (168 irreducible k-points) on 4 vCPUs (AMD EPYC).", "Together these used 8.7 vCPU-minutes."]}}